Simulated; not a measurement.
{"formula": "Nb3MnB7", "space_group": "Cmcm", "property": "plasma frequency and Fermi velocity", "method": {"name": "r²SCAN", "program": "The DFT code and BoltzTraP2 26.3.1", "known_error": "In our tests on 28 metals, its plasma frequencies missed the measured ones by 13% in the median and were mostly too high, most of all in the magnets Fe and FeSn, at 1.7 and 2.6 times the measured."}, "notes": ["BoltzTraP2 interpolated the bands from 1640 irreducible k-points. The sums over the Fermi surface are at 300 K, without spin–orbit coupling. The plasma frequency is Drude's, unscreened. All electrons are taken to have one mean free path λ, which isn't calculated. Correlations that make electrons heavier are left out.", "These are the figures of the magnetic order that is given, and can change much with that order.", "The remaining notes are on the crystal's structure and ground state.", "r²SCAN can give a metal moments that are too large, or that the real one lacks, and can choose the wrong order."], "structure": {"cell": {"a": 3.157, "b": 14.38, "c": 8.851}, "sites": [["Nb", "4c", 0, 0.2483, 0.25], ["Nb", "8f", 0, 0.1071, 0.5535], ["Mn", "4c", 0, 0.0477, 0.25], ["B", "4c", 0, 0.4337, 0.25], ["B", "8f", 0, 0.2724, 0.5332], ["B", "8f", 0, 0.3671, 0.651], ["B", "8f", 0, 0.4851, 0.5931]], "relaxed_in": "r²SCAN", "starting_structure": "a calculated one from the Alexandria database"}, "values": {"plasma_frequency_eV": 2.95, "rms_fermi_velocity_1e5_m_per_s": 3.32, "resistivity_times_mean_free_path_1e-16_ohm_m2": 20.4, "lowest_plasma_frequency_eV": 2.46, "highest_plasma_frequency_eV": 3.52, "resistivity_times_mean_free_path_along_best_axis_1e-16_ohm_m2": 14.2, "resistivity_times_mean_free_path_along_worst_axis_1e-16_ohm_m2": 29.3}, "ground_state": {"method": "r²SCAN", "program": "dft", "energy_above_hull_meV_per_atom": 28, "magnetic_order": "antiferromagnetic"}, "notes_on_the_results": {"notes": ["The plasma frequency is 3.52 eV along a, 2.78 along c and 2.46 along b, with a root mean square of 2.95. On their own k-mesh, these sums have 0.28 states per eV and atom at the Fermi level.", "The resistivity times λ is 14.2 × 10⁻¹⁶ Ω m² along a, 23.6 along c and 29.3 along b, with a harmonic mean of 20.4."]}, "run_times": {"this_property": ["r²SCAN single point with band energies, 14 runs (44 atoms, 240 k-points, spin-polarised): from 48 s (bands at 48 k-points) to 2.6 min (bands at 320 k-points) on 16 vCPUs (AMD EPYC), summing to 26 min.", "BoltzTraP2, band interpolation and Boltzmann transport, 5 runs (44 atoms, 30 bands): from 4 s (48 irreducible k-points) to 21 s (1,640 irreducible k-points) on 4 vCPUs (AMD EPYC), summing to 43 s.", "Together these used 6.9 vCPU-hours."]}}